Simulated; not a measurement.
{"material": "amorphous Si₅₅Ca₂₇Al₁₈ oxynitride with 14% N", "family": "silicate glasses and oxynitrides", "design": {"base": "Si", "second": "Al", "second_percent": 18, "third": "Ca", "third_percent": 27, "fourth": null, "fourth_percent": 0, "nitrogen": 14}, "nominal_atomic_percent": {"Al": 7.11, "Ca": 10.66, "N": 8.47, "O": 52.04, "Si": 21.72}, "method": "One cell of this glass, which learned potentials quenched from the melt and DFT then relaxed. One cell's values scatter about the glass's. Springs kept the hot anions from pairing. So fast a quench leaves more disorder than a real glass has, and the composition may really crystallise or unmix. VASP then calculated the cells in r²SCAN+rVV10 at one k-point, without spin. A cell counts as relaxed if no force is over 0.15 eV/Å. A learned potential proposes how the ions follow a strain or a field, and directions in which it slides are pinned. That can leave one cell's modulus a fifth too high. The moduli are Voigt's averages, an upper bound. Neighbours are counted within 1.32 times the cation's usual distance to its three nearest anions, and their means are over the cations. The mean bond length averages each kind of bond's median. The formation energy is from the elements' crystals and molecules, whose runs had their own cutoff and k-meshes, with no correction. The electrons' responses are plain r²SCAN's. The spectrum is of independent electrons on a finer mesh, with the empty bands raised by HSE06's shift. Tauc's line is fitted where α is 30,000 to 200,000 per cm, and no gap is given where it ends well below the cells' lowest transitions. The index is at 633 nm, from ε∞ in a finite field, with that spectrum's dispersion.", "check_against_measurements": {"summary": "Against measurements on dense films and bulk glasses of oxides and oxynitrides, this method's mean error, and its root-mean-square error in a change, were: density 1% low and 5% (45 cases); Young's modulus 18% low and 21% (29 cases); index 1% high and 3% (34 cases); dielectric constant κ 3% low and 37% (76 cases); Tauc gap 13% low and 23% (31 cases, and 1 with no value). Over amorphous materials of all sorts, they were 1% high and 2% for 50 bond lengths, and 1% high and 13% for 53 coordination numbers. No formation energy or thermal conductivity was compared.", "properties": {"density": {"bar": "met", "least_change_taken_as_resolved": "12%"}, "Young's modulus": {"bar": "missed, with an error in a change of 21% (23% among films), against a bar of 11% and 64% for predicting no change", "least_change_taken_as_resolved": "26%"}, "refractive index": {"bar": "missed, with an error in a change of 4.1% among films, against a bar of 3.5% and 19% for predicting no change", "least_change_taken_as_resolved": "7%"}, "dielectric constant κ": {"bar": "missed, with an error in a change of 37% (45% among films), against a bar of 15% and 90% for predicting no change", "least_change_taken_as_resolved": "57%"}, "Tauc gap": {"bar": "missed, with an error in a change of 23%, against a bar of 9% and 39% for predicting no change", "least_change_taken_as_resolved": "26%"}, "mean bond length": {"bar": "missed, with an error in a change of 2.7% among films, against a bar of 2% and 22% for predicting no change", "least_change_taken_as_resolved": "4%"}, "mean coordination number": {"bar": "missed, with an error in a change of 13% (15% among films), against a bar of 10% and 69% for predicting no change", "least_change_taken_as_resolved": "17%"}}}, "atoms_in_the_cell": {"Al": 8, "Ca": 10, "N": 8, "O": 52, "Si": 21}, "density_g_per_cm3": 2.751, "youngs_modulus_gpa": 81.728, "mean_coordination": 4.487, "mean_bond_length_angstrom": 1.93, "formation_energy_ev_per_atom": -2.857, "static_dielectric_constant": 8.301, "refractive_index": 1.661, "tauc_gap_ev": 5.307, "bulk_modulus_gpa": 63.44, "shear_modulus_gpa": 31.794, "electronic_dielectric_constant": 2.708, "hse06_gap_between_levels_at_gamma_ev": 4.187, "failures": [], "structure_from_the_learned_potential": {"cubic_cell_side_angstrom": 10.946, "positions_angstrom": {"Al": [[4.64, 4.726, 0.327], [3.835, 2.501, 8.547], [7.653, 3.296, 10.695], [9.481, 5.431, 1.92], [0.9, 6.538, 0.098], [3.731, 0.514, 5.152], [6.041, 9.838, 1.42], [5.459, 9.381, 7.039]], "Ca": [[8.246, 4.298, 7.654], [1.769, 1.479, 0.318], [9.236, 8.573, 1.944], [8.725, 7.472, 9.536], [5.797, 1.915, 1.713], [3.387, 8.114, 5.156], [0.702, 10.401, 4.537], [2.727, 10.344, 8.516], [4.323, 7.467, 9.36], [0.517, 1.898, 8.069]], "N": [[7.122, 8.954, 6.244], [9.441, 3.508, 5.449], [0.963, 3.765, 9.682], [10.774, 2.517, 0.905], [8.331, 0.543, 5.239], [4.959, 7.594, 7.0], [0.767, 10.396, 10.201], [9.289, 1.759, 7.448]], "O": [[5.926, 10.926, 0.049], [3.788, 4.049, 9.649], [6.061, 3.745, 0.316], [3.63, 3.16, 6.928], [0.706, 7.738, 7.213], [9.162, 9.27, 10.843], [2.49, 1.514, 9.025], [8.558, 9.638, 3.774], [2.282, 1.481, 5.4], [8.265, 6.322, 0.891], [4.101, 10.253, 6.346], [6.865, 8.331, 1.211], [7.505, 6.549, 7.789], [1.004, 10.326, 6.928], [9.146, 4.177, 10.217], [2.836, 8.791, 10.306], [6.685, 6.302, 5.273], [1.1, 3.513, 6.353], [5.741, 4.061, 4.234], [4.985, 1.602, 4.759], [7.218, 2.082, 3.579], [9.056, 3.876, 2.447], [7.454, 2.578, 9.132], [5.497, 6.329, 0.167], [0.002, 6.704, 9.482], [9.886, 9.214, 5.879], [1.852, 5.943, 2.902], [0.7, 8.057, 0.864], [5.128, 9.694, 8.788], [4.465, 9.424, 2.004], [4.222, 6.114, 4.009], [8.027, 2.086, 0.923], [6.834, 10.893, 2.534], [9.486, 0.763, 9.767], [0.394, 5.591, 4.964], [1.91, 10.161, 1.614], [3.032, 10.375, 3.928], [5.077, 1.39, 8.9], [2.836, 3.913, 4.371], [1.179, 8.103, 4.271], [7.053, 2.736, 6.147], [9.44, 1.041, 2.802], [7.288, 0.035, 8.627], [10.447, 5.298, 7.305], [6.451, 6.099, 2.683], [3.823, 4.474, 1.877], [10.173, 6.704, 2.943], [9.894, 9.331, 8.472], [2.093, 5.714, 8.15], [10.873, 5.262, 0.806], [2.515, 5.904, 10.672], [3.654, 1.077, 1.802]], "Si": [[8.656, 2.096, 5.957], [8.383, 9.763, 5.43], [10.859, 9.179, 7.179], [8.349, 1.282, 8.705], [5.823, 5.651, 4.095], [1.571, 9.296, 0.229], [10.085, 10.208, 9.928], [9.373, 2.385, 1.812], [8.023, 0.511, 3.518], [3.351, 10.535, 2.308], [5.852, 0.094, 9.399], [6.597, 7.273, 6.621], [2.546, 3.056, 5.732], [2.263, 4.754, 9.509], [6.7, 6.732, 1.225], [0.568, 6.326, 8.009], [6.228, 2.603, 4.754], [0.64, 6.668, 3.781], [10.73, 4.399, 5.87], [3.158, 5.037, 3.239], [10.672, 3.827, 10.819]]}}, "structure_relaxed_by_dft": {"cubic_cell_side_angstrom": 10.909, "positions_angstrom": {"Al": [[4.612, 4.706, 0.317], [3.838, 2.487, 8.504], [7.625, 3.281, 10.663], [9.448, 5.404, 1.912], [0.919, 6.515, 0.124], [3.695, 0.514, 5.151], [6.017, 9.801, 1.412], [5.425, 9.337, 7.018]], "Ca": [[8.213, 4.294, 7.638], [1.783, 1.476, 0.314], [9.215, 8.552, 1.934], [8.698, 7.43, 9.511], [5.785, 1.913, 1.722], [3.358, 8.11, 5.112], [0.641, 10.425, 4.504], [2.72, 10.292, 8.48], [4.289, 7.407, 9.304], [0.519, 1.852, 8.048]], "N": [[7.075, 8.91, 6.217], [9.392, 3.536, 5.428], [0.964, 3.746, 9.631], [10.751, 2.499, 0.895], [8.331, 0.533, 5.232], [4.92, 7.56, 6.965], [0.767, 10.365, 10.16], [9.256, 1.794, 7.426]], "O": [[5.89, 10.902, 0.053], [3.789, 4.018, 9.606], [6.04, 3.732, 0.323], [3.623, 3.168, 6.896], [0.747, 7.742, 7.197], [9.123, 9.244, 10.807], [2.498, 1.501, 8.992], [8.531, 9.596, 3.765], [2.254, 1.489, 5.383], [8.242, 6.286, 0.877], [4.063, 10.218, 6.346], [6.844, 8.3, 1.188], [7.463, 6.529, 7.788], [0.972, 10.341, 6.902], [9.117, 4.156, 10.171], [2.822, 8.743, 10.27], [6.67, 6.249, 5.265], [1.085, 3.521, 6.352], [5.706, 4.025, 4.192], [4.971, 1.567, 4.735], [7.216, 2.059, 3.579], [9.045, 3.848, 2.455], [7.411, 2.565, 9.106], [5.476, 6.297, 0.152], [0.035, 6.699, 9.468], [9.843, 9.145, 5.856], [1.84, 5.953, 2.873], [0.686, 8.036, 0.885], [5.118, 9.635, 8.771], [4.451, 9.382, 2.026], [4.203, 6.095, 3.997], [8.009, 2.066, 0.924], [6.821, 10.845, 2.522], [9.469, 0.778, 9.729], [0.418, 5.61, 4.965], [1.905, 10.142, 1.601], [2.994, 10.343, 3.928], [5.073, 1.364, 8.821], [2.796, 3.906, 4.344], [1.154, 8.118, 4.241], [7.02, 2.719, 6.134], [9.439, 1.009, 2.794], [7.286, 0.017, 8.603], [10.406, 5.32, 7.286], [6.43, 6.073, 2.668], [3.803, 4.45, 1.866], [10.122, 6.679, 2.937], [9.852, 9.3, 8.439], [2.109, 5.699, 8.112], [10.842, 5.234, 0.803], [2.53, 5.871, 10.637], [3.653, 1.08, 1.817]], "Si": [[8.631, 2.107, 5.928], [8.344, 9.715, 5.424], [10.822, 9.159, 7.147], [8.324, 1.286, 8.674], [5.8, 5.62, 4.08], [1.56, 9.264, 0.229], [10.049, 10.177, 9.891], [9.361, 2.36, 1.811], [8.015, 0.485, 3.51], [3.336, 10.498, 2.318], [5.841, 0.081, 9.361], [6.555, 7.232, 6.603], [2.522, 3.065, 5.713], [2.268, 4.729, 9.466], [6.676, 6.702, 1.207], [0.588, 6.325, 7.988], [6.204, 2.581, 4.738], [0.631, 6.673, 3.764], [10.691, 4.417, 5.856], [3.136, 5.03, 3.218], [10.644, 3.809, 10.771]]}}, "run_times": ["melt and quench on the learned potential PET-MAD-S 1.6 (with VASP's single points, to correct its pressure), 6 runs (99 to 101 atoms): 5,405 to 6,268 s each on 4 vCPUs (AMD EPYC).", "r²SCAN+rVV10 relaxation in VASP, 6 runs (99 to 101 atoms): 251 to 1,041 s each on 16 vCPUs (AMD EPYC, Intel Xeon).", "r²SCAN response to a field in VASP, 4 runs (99 to 101 atoms): 789 to 1,593 s each on 16 vCPUs (AMD EPYC, Intel Xeon).", "r²SCAN+rVV10 force constants in VASP, 4 runs (99 to 101 atoms): 581 to 1,123 s each on 16 vCPUs (AMD EPYC).", "r²SCAN+rVV10 elastic constants in VASP, 6 runs (99 to 101 atoms): 703 to 1,160 s each on 16 vCPUs (AMD EPYC, Intel Xeon).", "HSE06 levels in VASP, 4 runs (99 to 101 atoms): 155 to 287 s each on 16 vCPUs (AMD EPYC, Intel Xeon).", "r²SCAN optical spectrum in VASP, 4 runs (99 to 101 atoms): 479 to 946 s each on 16 vCPUs (AMD EPYC, Intel Xeon)."]}